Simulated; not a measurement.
{"material": "amorphous Al₆₀Si₂₂Ti₁₈ oxide", "family": "silicate glasses and oxynitrides", "design": {"base": "Al", "second": "Si", "second_percent": 22, "third": "Ti", "third_percent": 18, "fourth": null, "fourth_percent": 0, "nitrogen": 0}, "nominal_atomic_percent": {"Al": 22.22, "O": 62.96, "Si": 8.15, "Ti": 6.67}, "method": "The learned potential PET-MAD-S 1.6 cooled 6 melts of about 99 atoms (starting temperature 3500 to 4200 K) at 76 to 93 K/ps, with its pressure corrected to DFT's, to 45% of their starting temperature, and then to 300 K in a few ps. r²SCAN+rVV10 then relaxed each glass's atoms and volume at 0 K. Springs kept the hot anions from pairing. So fast a quench leaves more disorder than a real glass has, and the composition may really crystallise or unmix. VASP then calculated the cells in r²SCAN+rVV10 at one k-point, without spin. A learned potential proposes how the ions follow a strain or a field, and directions in which it slides are pinned. That can leave one cell's modulus a fifth too high. The moduli are Voigt's averages, an upper bound. Neighbours are counted within 1.32 times the cation's usual distance to its three nearest anions, and their means are over the cations. The mean bond length averages each kind of bond's median. The formation energy is from the elements' crystals and molecules, with no correction. The electrons' responses are plain r²SCAN's. The spectrum is of independent electrons on a finer mesh, with the empty bands raised by HSE06's shift. Tauc's line is fitted where α is 30,000 to 200,000 per cm, and no gap is given where it ends well below the cells' lowest transitions. The index is at 633 nm, from ε∞ in a finite field, with that spectrum's dispersion.", "check_against_measurements": {"summary": "Against measurements on dense films and bulk glasses of oxides and oxynitrides, this method's mean error, and its root-mean-square error in a change, were: density 1% low and 5% (45 cases); Young's modulus 18% low and 21% (29 cases); index 1% high and 3% (34 cases); dielectric constant κ 3% low and 37% (76 cases); Tauc gap 13% low and 23% (31 cases, and 1 with no value). Over amorphous materials of all sorts, they were 1% high and 2% for 50 bond lengths, and 1% high and 13% for 53 coordination numbers. No formation energy or thermal conductivity was compared.", "properties": {"density": {"bar": "met", "least_change_taken_as_resolved": "12%"}, "Young's modulus": {"bar": "missed, with an error in a change of 21% (23% among films), against a bar of 11% and 64% for predicting no change", "least_change_taken_as_resolved": "26%"}, "refractive index": {"bar": "missed, with an error in a change of 4.1% among films, against a bar of 3.5% and 19% for predicting no change", "least_change_taken_as_resolved": "7%"}, "dielectric constant κ": {"bar": "missed, with an error in a change of 37% (45% among films), against a bar of 15% and 90% for predicting no change", "least_change_taken_as_resolved": "45%"}, "Tauc gap": {"bar": "missed, with an error in a change of 23%, against a bar of 9% and 39% for predicting no change", "least_change_taken_as_resolved": "26%"}, "mean bond length": {"bar": "missed, with an error in a change of 2.7% among films, against a bar of 2% and 22% for predicting no change", "least_change_taken_as_resolved": "4%"}, "mean coordination number": {"bar": "missed, with an error in a change of 13% (15% among films), against a bar of 10% and 69% for predicting no change", "least_change_taken_as_resolved": "17%"}}}, "density_g_per_cm3": {"mean": 3.054, "standard_error": 0.031, "cells": 6}, "youngs_modulus_gpa": {"mean": 107.273, "standard_error": 4.761, "cells": 6}, "refractive_index": {"mean": 1.746, "standard_error": 0.01, "cells": 4}, "static_dielectric_constant": {"mean": 8.863, "standard_error": 0.269, "cells": 4}, "tauc_gap_ev": {"mean": 4.343, "standard_error": 0.123, "cells": 4}, "mean_coordination": {"mean": 4.541, "standard_error": 0.048, "cells": 6}, "mean_bond_length_angstrom": {"mean": 1.796, "standard_error": 0.003, "cells": 6}, "formation_energy_ev_per_atom": {"mean": -3.146, "standard_error": 0.004, "cells": 6}, "neighbours": {"Al": {"O": {"number": 4.545, "median_distance_angstrom": 1.805}}, "O": {"Al": {"number": 1.604, "median_distance_angstrom": 1.805}, "Si": {"number": 0.513, "median_distance_angstrom": 1.623}, "Ti": {"number": 0.553, "median_distance_angstrom": 1.933}}, "Si": {"O": {"number": 4.0, "median_distance_angstrom": 1.623}}, "Ti": {"O": {"number": 5.175, "median_distance_angstrom": 1.933}}}, "spectrum": {"note": "Near and below the gap it includes the defect states that so fast a quench leaves.", "photon_energy_ev": [3.3, 3.8, 4.3, 4.8, 5.3, 5.8, 6.3, 6.8, 7.3], "epsilon_2": [0.0, 0.003, 0.023, 0.156, 0.572, 1.064, 1.489, 1.522, 1.515]}, "notes_on_the_results": {"remarks": ["HSE06's highest filled and lowest empty levels at Γ, which may be a defect's, lie 4.18, 4.47, 3.86, 4.72 eV apart in the cells. It puts the six levels on each side of the gap 1.31 eV further apart, on average, than r²SCAN does.", "Tauc's line is fitted to the cells' mean r²SCAN spectrum of independent electrons, raised by that much, where α is 30,000 to 200,000 cm⁻¹. α first reaches 10,000 cm⁻¹ at 4.65 eV and 100,000 cm⁻¹ at 5.55 eV.", "The cells' own indices are 1.739, 1.731, 1.774, 1.738, and those cells' mean density is 3.015 g/cm³."]}, "run_times": ["melt and quench on the learned potential PET-MAD-S 1.6 (with VASP's single points, to correct its pressure), 6 runs (97 to 100 atoms): 6,157 to 6,892 s each on 4 vCPUs (AMD EPYC).", "r²SCAN+rVV10 relaxation in VASP, 6 runs (97 to 100 atoms): 379 to 1,266 s each on 16 vCPUs (AMD EPYC).", "r²SCAN response to a field in VASP, 4 runs (97 to 100 atoms): 1,277 to 1,720 s each on 16 vCPUs (AMD EPYC, Intel Xeon).", "r²SCAN+rVV10 force constants in VASP, 4 runs (97 to 100 atoms): 704 to 968 s each on 16 vCPUs (AMD EPYC).", "r²SCAN+rVV10 elastic constants in VASP, 6 runs (97 to 100 atoms): 664 to 1,671 s each on 16 vCPUs (AMD EPYC).", "HSE06 levels in VASP, 4 runs (97 to 100 atoms): 122 to 237 s each on 16 vCPUs (AMD EPYC).", "r²SCAN optical spectrum in VASP, 4 runs (97 to 100 atoms): 384 to 660 s each on 16 vCPUs (AMD EPYC, Intel Xeon)."]}